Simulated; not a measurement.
{"formula": "BaSrAu", "space_group": "P3m1", "property": "relaxed structure and formation energy", "method": {"name": "r²SCAN+rVV10", "program": "dft", "known_error": "On layered crystals in our tests, it missed measured formation enthalpies by 0.08 eV per atom and volumes by 1.9% on average. Its competing phases and elements may have used any of our builds. Put on one zero, their energies agreed within 0.13 meV per atom in nine of ten, but about one magnetic run in fifty ended in another state."}, "notes": ["A learned potential took the relaxation's first steps, and DFT finished it. No distortion of lower symmetry was looked for, except any that an order of spins or orbitals brings, so the crystal may be unstable against one.", "The values with spin–orbit coupling rest on a further run, with no atom moved and the spins started along c. All the others leave it out.", "The hull is built from a list of measured and predicted phases of these elements, in the same method. Most of those were relaxed by a learned potential and then loosely by DFT, which in a few left the potential's cell as it was.", "In our tests the cohesive energies of 22 transition metals missed by 0.4 eV per atom on average, and a compound carries its elements' errors in proportion.", "The states at the Fermi level are averaged over about 0.1 eV.", "The formation energy is relative to bcc Ba, fcc Sr (ferromagnetic in r²SCAN+rVV10, unlike the real metal; the moments lower that metal by about 8 meV per Sr atom) and fcc Au."], "caution": "Some of these results are doubtful; see the notes after them.", "values": {"formation_energy_eV_per_atom": -0.493, "energy_above_hull_meV_per_atom": 51, "cohesive_energy_eV_per_atom": 3.15, "band_gap_eV": 0.0, "states_at_fermi_level_per_eV_per_atom": 1.06, "unenhanced_sommerfeld_coefficient_mJ_per_K2_per_mol_of_atoms": 2.5, "density_g_per_cm3": 5.2, "volume_Å3_per_atom": 44.94, "magnetic_order": "ferromagnetic", "kind_of_order_is_decided_in_this_method": false, "net_moment_μB_per_formula_unit": 0.2, "formation_energy_with_spin_orbit_eV_per_atom": -0.491, "band_gap_with_spin_orbit_eV": 0.0, "states_at_fermi_level_with_spin_orbit_per_eV_per_atom": 1.1, "dimensions_of_bonding": 2, "is_polar": true, "nearest_neighbours_Å": {"Sr–Au": 3.13, "Ba–Au": 3.23}, "neighbours": {"Ba": "3 Au at 3.23 Å", "Sr": "3 Au at 3.13 Å", "Au": "3 Sr at 3.13 Å and 3 Ba at 3.23 Å"}, "lowest_mixture_of_other_formulas": [{"formula": "Ba2Sr3Au4", "space_group": "P2_1/c", "share_of_atoms": 0.593, "formation_energy_eV_per_atom": -0.716, "structure_is_from": "Alexandria"}, {"formula": "Ba13Sr2", "space_group": "P-1", "share_of_atoms": 0.233, "formation_energy_eV_per_atom": -0.021, "structure_is_from": "Alexandria"}, {"formula": "Sr3Au2", "space_group": "R-3", "share_of_atoms": 0.174, "formation_energy_eV_per_atom": -0.659, "structure_is_from": "the Materials Project"}], "energy_above_that_mixture_meV_per_atom": 51}, "structure": {"cell": {"a": 4.595, "c": 7.372}, "sites": [["Ba", "1a", 0, 0, 0], ["Sr", "1b", "1/3", "2/3", 0.4739], ["Au", "1c", "2/3", "1/3", 0.2497]], "relaxed_in": "r²SCAN+rVV10", "before_relaxation": {"source": "a calculated one from the Alexandria database", "space_group": "P3m1", "cell": {"a": 4.677, "c": 7.384}, "sites": [["Ba", "1a", 0, 0, 0], ["Sr", "1b", "1/3", "2/3", 0.4725], ["Au", "1c", "2/3", "1/3", 0.2509]]}}, "notes_on_the_results": {"notes": ["The strongest bonds, judged by their lengths, form layers, and the shortest contact between those is Ba–Sr at 4.70 Å.", "Another structure of this formula, one built by analogy with a form of SrCaAu, in space group Pbca, lies 40 meV per atom below the crystal. That structure has a formation energy of −0.533 eV per atom and 39.6 Å³ per atom, and is listed with 24 atoms in its primitive cell. On its own mesh of k-points, that structure's gap is zero in r²SCAN+rVV10.", "The magnetic order is undecided, since no order with opposed spins was tried. DFT often gives a metal weak moments that the real one lacks, so this one's may not be real."]}, "run_times": {"relaxation_and_ground_state": ["The learned potential PET-MAD, first guess at the structure, which DFT may not use (3 atoms): 13 s on 4 vCPUs (AMD EPYC).", "r²SCAN+rVV10 single point, 4 runs (3 atoms): from 7 s (288 k-points, light settings) to 17 s (75 k-points, spin-polarised) on 4 vCPUs (AMD EPYC), summing to 48 s.", "r²SCAN+rVV10 relaxation, 2 runs (3 atoms, spin-polarised, 5 steps): 19 s (320 k-points) and 66 s (1,944 k-points) on 16 vCPUs (AMD EPYC).", "r²SCAN+rVV10 single point with band energies (3 atoms, 1,944 k-points, bands at 207 k-points, spin-polarised): 26 s on 16 vCPUs (AMD EPYC).", "r²SCAN+rVV10 single point with density of states (3 atoms, 1,352 k-points, spin-polarised): 24 s on 16 vCPUs (AMD EPYC).", "r²SCAN+rVV10+SOC single point with density of states (3 atoms, 1,352 k-points): 70 s on 16 vCPUs (AMD EPYC).", "Together these used 59 vCPU-minutes."]}}